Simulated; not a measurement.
{"formula": "Ta5Ru6Zn", "space_group": "Cmmm", "property": "plasma frequency and Fermi velocity", "method": {"name": "r²SCAN", "program": "The DFT code and BoltzTraP2 26.3.1", "known_error": "In our tests on 28 metals, its plasma frequencies missed the measured ones by 13% in the median and were mostly too high, most of all in the magnets Fe and FeSn, at 1.7 and 2.6 times the measured."}, "notes": ["BoltzTraP2 interpolated the bands from 3381 irreducible k-points. The sums over the Fermi surface are at 300 K, without spin–orbit coupling. The plasma frequency is Drude's, unscreened. All electrons are taken to have one mean free path λ, which isn't calculated. Correlations that make electrons heavier are left out."], "structure": {"cell": {"a": 4.366, "b": 13.1, "c": 6.41}, "sites": [["Ta", "2a", 0, 0, 0], ["Ta", "4i", 0, 0.3328, 0], ["Ta", "4j", 0, 0.339, 0.5], ["Ru", "4l", 0, 0.5, 0.2525], ["Ru", "8n", 0, 0.168, 0.2578], ["Zn", "2d", 0, 0, 0.5]], "relaxed_in": "r²SCAN", "starting_structure": "a calculated one from the Alexandria database"}, "values": {"plasma_frequency_eV": 3.71, "rms_fermi_velocity_1e5_m_per_s": 3.14, "resistivity_times_mean_free_path_1e-16_ohm_m2": 12.3, "lowest_plasma_frequency_eV": 3.25, "highest_plasma_frequency_eV": 4.32, "resistivity_times_mean_free_path_along_best_axis_1e-16_ohm_m2": 8.86, "resistivity_times_mean_free_path_along_worst_axis_1e-16_ohm_m2": 16.3}, "ground_state": {"method": "r²SCAN", "program": "dft", "energy_above_hull_meV_per_atom": 31, "magnetic_order": "none"}, "notes_on_the_results": {"notes": ["The plasma frequency is 4.32 eV along c, 3.48 along a and 3.25 along b, with a root mean square of 3.71. On their own k-mesh, these sums have 0.82 states per eV and atom at the Fermi level.", "The resistivity times λ is 8.86 × 10⁻¹⁶ Ω m² along c, 14.1 along a and 16.3 along b, with a harmonic mean of 12.3."]}, "run_times": {"this_property": ["r²SCAN single point with band energies, 13 runs (12 atoms, 240 k-points): from 12 s (bands at 83 k-points) to 32 s (bands at 846 k-points) on 16 vCPUs (AMD EPYC), summing to 4.8 min.", "BoltzTraP2, band interpolation and Boltzmann transport, 4 runs (12 atoms, 10 bands): from 3 s (83 irreducible k-points) to 11 s (1,222 irreducible k-points) on 4 vCPUs (AMD EPYC), summing to 21 s.", "BoltzTraP2, band interpolation and Boltzmann transport (12 atoms, 10 bands, 3,381 irreducible k-points): 37 s on 32 vCPUs (AMD EPYC).", "Together these used 99 vCPU-minutes."]}}